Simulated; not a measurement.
{"formula": "Cs2YNpS4", "space_group": "P2/m", "property": "magnetic ordering temperature, exchange couplings and magnons", "method": {"name": "r²SCAN linear response, with a classical Monte Carlo", "program": "The DFT code and UppASD 6.0.2", "known_error": "Our tests had too few crystals with such spins to give its error."}, "notes": ["These values belong to the calculated collinear order, which may well not be the real one, and another order would have others.", "The spins are turned slightly, with all the electrons free to relax, and the energy is mapped on E = −Σ J e·e over pairs of unit vectors, so a positive J favours parallel spins.", "The response is on a k-mesh of 60 points, with 172 empty bands and a smearing of 0.05 eV.", "The Curie–Weiss temperature is much rougher than an ordering temperature, and can have the wrong sign where couplings compete.", "With the same couplings, quantum spins S would have mean-field and Curie–Weiss temperatures (S + 1)/S times as large as these classical ones.", "The remaining notes are on the crystal's structure and ground state.", "A partly filled 5f shell has several states in r²SCAN, and a calculation can end in one that is up to 0.1 eV per atom above the lowest, with another gap and another ranking of the magnetic orders.", "The ground state's moments on neptunium are the spins alone, without the orbital moments that spin–orbit coupling brings. The real moments on neptunium, and their order, may be quite different, or they may vanish.", "r²SCAN puts the filled 5f levels of neptunium too high and the empty ones too low, so the real gap may be much wider than r²SCAN's.", "With spin–orbit coupling a gap in r²SCAN+rVV10 is usually too narrow, so it needn't be nearer the real one than the gap without.", "r²SCAN+rVV10 can choose the wrong magnetic order, or give one to a crystal that really has none."], "caution": "Some of these results are doubtful; see the notes after them.", "structure": {"cell": {"a": 7.147, "b": 4.127, "c": 8.359, "beta": 106.53}, "sites": [["Cs", "1a", 0, 0, 0], ["Cs", "1e", 0.5, 0.5, 0], ["Y", "1f", 0, 0.5, 0.5], ["Np", "1g", 0.5, 0, 0.5], ["S", "2m", 0.2223, 0, 0.6835], ["S", "2n", 0.2659, 0.5, 0.3154]], "relaxed_in": "r²SCAN+rVV10", "starting_structure": "a calculated one from the Alexandria database"}, "values": {"neel_temperature_K": null}, "ground_state": {"method": "r²SCAN+rVV10", "program": "dft", "energy_above_hull_meV_per_atom": 5, "magnetic_order": "antiferromagnetic"}, "notes_on_the_results": {"notes": ["Because of the f moments of Np, none of the figures below is given as a value.", "In this calculation it is an insulator. Its spins are Np 3.98 μB, with what they induce around them. Spin–orbit coupling is left out, and the functional describes the f moments of Np badly, so what follows may be far from the truth.", "The chief couplings in meV, each with the first atom's number of such neighbours and how their spins lie: Np–Np +2.32 (2 at 4.13 Å, opposed), −0.07 (2 at 7.15 Å, parallel), +0.04 (6 at 8.25 Å, 67% opposed).", "All of one atom's couplings add up to: Np −4.91 meV. In such a sum each counts as positive where it favours this order. The model fades them out between 7 and 14 Å, and each sum is of the faded ones, though the chief couplings are given whole. In the model, parallel spins lie 4.8 meV per spin below this order, with the structure held.", "Cooled in UppASD, the model ends in another collinear order, 4.8 meV per spin below this order. In that state the Np–Np pairs at 4.13 Å that are opposed in this order have a mean cosine of +1.00, and the Np–Np pairs at 8.25 Å that are opposed in this order have a mean cosine of +1.00.", "In a classical Monte Carlo (UppASD) the cooled state orders at 3.2 K, against 18 K in mean field. That state isn't the collinear order that was calculated. Couplings from small turns may not hold so far from the calculated order, so they suggest only that turning some spins would lower it. Its couplings of over a twentieth of the strongest join the spins only into chains. The Monte Carlo's figure then rests on what little holds the order together, and on the shape of the sample that was simulated, so it isn't given as a value. Whether and where the real crystal orders would also depend on quantum fluctuations and on the anisotropy, which is left out. The Curie–Weiss temperature is +18 K for these classical spins.", "In our tests this response put near neighbours' couplings up to about 4 meV too far in favour of the order that it started from. With couplings as weak as these, that can decide whether the order is stable, and raise its temperature and its magnons' energies and speeds."]}, "run_times": {"this_property": ["r²SCAN single point (16 atoms, 48 k-points, spin-polarised, light settings): 9 s on 16 vCPUs (AMD EPYC).", "r²SCAN single point with exchange couplings (16 atoms, 60 k-points, spin-polarised): 6.3 min on 32 vCPUs (Intel Xeon).", "UppASD, classical Heisenberg Monte Carlo temperature scan with the model's ground state (2 spins and 42 couplings per cell, supercells of some thousands of spins): 30 s on 16 vCPUs (AMD EPYC).", "Together these used 3.5 vCPU-hours."]}}